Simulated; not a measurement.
{"formula": "Y3Mg2RhIr2Sn", "space_group": "Amm2", "property": "relaxed structure and formation energy", "method": {"name": "r²SCAN", "program": "our DFT code", "known_error": "On alloys and other crystals with few anions or none in our tests, it missed measured formation enthalpies by 0.05 eV per atom and volumes by 1.5% on average. Its competing phases and elements may have used any of our builds. Put on one zero, their energies agreed within 0.13 meV per atom in nine of ten, but about one magnetic run in fifty ended in another state."}, "notes": ["A learned potential took the relaxation's first steps, and DFT finished it. No distortion of lower symmetry was looked for, except any that an order of spins or orbitals brings, so the crystal may be unstable against one.", "The values with spin–orbit coupling rest on a further run, with no atom moved. All the others leave it out. In our tests on six compounds, our DFT code and VASP differed by 0.01 eV per atom on average in the coupling's effect on the formation energy.", "The hull is built from a list of measured and predicted phases of these elements, in the same method. Most of those were relaxed by a learned potential and then loosely by DFT, which in a few left the potential's cell as it was.", "In our tests the cohesive energies of 22 transition metals missed by 0.4 eV per atom on average, and a compound carries its elements' errors in proportion.", "The states at the Fermi level are averaged over about 0.1 eV.", "A label such as Y1 counts that element's sites, in the structure's order.", "Our list of phases has no other structure of this formula, so none was compared.", "r²SCAN puts grey tin, the reference for Sn, about 0.1 eV per atom too far below white tin, the metal (against the real difference in Mehl et al., arXiv:2010.07168). So a metal's formation energy can be about 0.1 eV too high for each Sn atom, as our fit to measured intermetallics also finds, with a wide scatter. That changes its energy above the hull only where elemental Sn is a competing phase."], "values": {"formation_energy_eV_per_atom": -0.756, "energy_above_hull_meV_per_atom": 37, "cohesive_energy_eV_per_atom": 5.06, "band_gap_eV": 0.0, "states_at_fermi_level_per_eV_per_atom": 0.59, "unenhanced_sommerfeld_coefficient_mJ_per_K2_per_mol_of_atoms": 1.39, "density_g_per_cm3": 8.19, "volume_Å3_per_atom": 20.77, "magnetic_order": "none", "formation_energy_with_spin_orbit_eV_per_atom": -0.743, "band_gap_with_spin_orbit_eV": 0.0, "states_at_fermi_level_with_spin_orbit_per_eV_per_atom": 0.58, "dimensions_of_bonding": 3, "is_polar": true, "nearest_neighbours_Å": {"Rh–Sn": 2.67, "Mg–Rh": 2.72, "Mg–Ir": 2.81, "Y–Ir": 2.97, "Y–Rh": 2.98}, "neighbours": {"Y1": "4 Ir at 2.97 Å, 1 Rh at 3.12 Å, 2 Sn at 3.19 Å and 4 Mg at 3.32 Å", "Y2": "1 Rh at 2.98 Å, 4 Ir (2 at 2.98 and 2 at 3.01 Å), 4 Mg (2 at 3.21 and 2 at 3.33 Å) and 2 Sn at 3.28 Å", "Mg": "2 Rh at 2.72 Å, 2 Ir at 2.81 and 2.82 Å, 1 Mg at 3.11 Å, 1 Sn at 3.16 Å and 6 Y (2 at 3.21, 2 at 3.32 and 2 at 3.33 Å)", "Rh": "2 Sn at 2.67 Å, 4 Mg at 2.72 Å and 3 Y (2 at 2.98 and 1 at 3.12 Å)", "Ir": "2 Mg at 2.81 and 2.82 Å, 1 Sn at 2.82 Å and 6 Y (2 at 2.97, 2 at 2.98 and 2 at 3.01 Å)", "Sn": "2 Rh at 2.67 Å, 2 Ir at 2.82 Å, 2 Mg at 3.16 Å and 6 Y (2 at 3.19 and 4 at 3.28 Å)"}, "shortest_distances_of_other_pairs_Å": {"Y–Y": 3.79}, "lowest_mixture_of_other_formulas": [{"formula": "YMgIr", "space_group": "Pnma", "share_of_atoms": 0.667, "formation_energy_eV_per_atom": -0.714, "structure_is_from": "OQMD"}, {"formula": "YRhSn", "space_group": "P-62m", "share_of_atoms": 0.333, "formation_energy_eV_per_atom": -0.951, "structure_is_from": "the Materials Project"}], "energy_above_that_mixture_meV_per_atom": 37}, "structure": {"cell": {"a": 4.01, "b": 12.654, "c": 7.368}, "sites": [["Y", "2a", 0, 0, 0], ["Y", "4d", 0, 0.2042, 0.3754], ["Mg", "4e", 0.5, 0.1231, 0.7088], ["Rh", "2a", 0, 0, 0.5767], ["Ir", "4e", 0.5, 0.1664, 0.0827], ["Sn", "2b", 0.5, 0, 0.3364]], "relaxed_in": "r²SCAN", "before_relaxation": {"source": "a calculated one from the Open Quantum Materials Database", "space_group": "Amm2", "cell": {"a": 4.01, "b": 12.766, "c": 7.404}, "sites": [["Y", "2a", 0, 0, 0], ["Y", "4d", 0, 0.2041, 0.3775], ["Mg", "4e", 0.5, 0.124, 0.7108], ["Rh", "2a", 0, 0, 0.5801], ["Ir", "4e", 0.5, 0.1665, 0.0842], ["Sn", "2b", 0.5, 0, 0.3375]]}}, "notes_on_the_results": {"notes": ["The formation energy is relative to hcp Y (ferromagnetic in r²SCAN, unlike the real metal; the moments lower that metal by about 40 meV per Y atom), hcp Mg, fcc Rh, fcc Ir and grey Sn.", "No lower state came from starting with parallel spins."]}, "run_times": {"relaxation_and_ground_state": ["The learned potential PET-MAD, first guess at the structure, which DFT may not use (9 atoms): 11 s on 4 vCPUs (Intel Xeon).", "Our DFT code, r²SCAN single point, 5 runs (9 atoms): from 16 s (180 k-points, light settings) to 34 s (480 k-points) on 4 vCPUs (AMD EPYC), summing to 2.0 min.", "Our DFT code, r²SCAN relaxation (9 atoms, 225 k-points, 5 steps): 13 s on 16 vCPUs (AMD EPYC).", "Our DFT code, r²SCAN single point with band energies (9 atoms, 240 k-points, bands at 205 k-points): 19 s on 16 vCPUs (AMD EPYC).", "Our DFT code, r²SCAN single point with density of states (9 atoms, 96 k-points, 768-point k-mesh for the density of states): 29 s on 4 vCPUs (AMD EPYC).", "Our DFT code, r²SCAN+SOC single point with density of states (9 atoms, 96 k-points, 768-point k-mesh for the density of states): 33 s on 16 vCPUs (AMD EPYC).", "Together these used 28 vCPU-minutes."]}}